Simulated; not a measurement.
{"formula": "La3SnSb2", "space_group": "Immm", "property": "relaxed structure and formation energy", "method": {"name": "r²SCAN+rVV10", "program": "dft"}, "notes": ["A learned potential took the relaxation's first steps, and DFT finished it. No distortion of lower symmetry was looked for, except any that an order of spins or orbitals brings, so the crystal may be unstable against one.", "The values with spin–orbit coupling rest on a further run, with no atom moved. All the others leave it out.", "The hull is built from a list of measured and predicted phases of these elements, in the same method. Most of those were relaxed by a learned potential and then loosely by DFT, which in a few left the potential's cell as it was.", "The states at the Fermi level are averaged over about 0.1 eV.", "A label such as La1 counts that element's sites, in the structure's order.", "The formation energy is relative to double hcp La, grey Sn and rhombohedral Sb.", "Our list of phases has no other structure of this formula, so none was compared."], "structure": {"cell": {"a": 4.547, "b": 6.526, "c": 14.104}, "sites": [["La", "2a", 0, 0, 0], ["La", "4i", 0, 0, 0.3292], ["Sn", "2d", 0.5, 0, 0.5], ["Sb", "4j", 0.5, 0, 0.166]], "relaxed_in": "r²SCAN+rVV10", "before_relaxation": {"source": "a calculated one from the Alexandria database", "space_group": "Immm", "cell": {"a": 4.552, "b": 6.546, "c": 14.115}, "sites": [["La", "2a", 0, 0, 0], ["La", "4i", 0, 0, 0.3289], ["Sn", "2d", 0.5, 0, 0.5], ["Sb", "4j", 0.5, 0, 0.1661]]}}, "values": {"formation_energy_eV_per_atom": -1.233, "energy_above_hull_meV_per_atom": 95, "cohesive_energy_eV_per_atom": 4.86, "band_gap_eV": 0.0, "states_at_fermi_level_per_eV_per_atom": 0.57, "unenhanced_sommerfeld_coefficient_mJ_per_K2_per_mol_of_atoms": 1.33, "density_g_per_cm3": 6.18, "volume_Å3_per_atom": 34.88, "magnetic_order": "none", "formation_energy_with_spin_orbit_eV_per_atom": -1.241, "band_gap_with_spin_orbit_eV": 0.0, "states_at_fermi_level_with_spin_orbit_per_eV_per_atom": 0.54, "dimensions_of_bonding": 3, "is_polar": false, "nearest_neighbours_Å": {"La–Sb": 3.24, "La–Sn": 3.26}, "neighbours": {"La1": "2 Sn at 3.26 Å and 4 Sb at 3.26 Å", "La2": "4 Sb (2 at 3.24 and 2 at 3.26 Å) and 2 Sn at 3.31 Å", "Sn": "6 La (2 at 3.26 and 4 at 3.31 Å) [octahedron, angles 87 to 93°]", "Sb": "6 La (2 at 3.24 and 4 at 3.26 Å) [octahedron]"}, "lowest_mixture_of_other_formulas": [{"formula": "LaSb", "space_group": "Fm-3m", "share_of_atoms": 0.667, "formation_energy_eV_per_atom": -1.52, "structure_is_from": "the Materials Project"}, {"formula": "LaSn", "space_group": "Cmcm", "share_of_atoms": 0.333, "formation_energy_eV_per_atom": -0.943, "structure_is_from": "the Materials Project"}], "energy_above_that_mixture_meV_per_atom": 95}, "notes_on_the_results": {"notes": ["No lower state came from starting with parallel or opposed spins."], "on_the_method": {"known_error": "On compounds with a large volume per atom in our tests, it missed measured formation enthalpies by 0.06 eV per atom and volumes by 1.7% on average. Its competing phases and elements may have used any of our builds. Put on one zero, their energies agreed within 0.13 meV per atom in nine of ten, but about one magnetic run in fifty ended in another state."}}, "run_times": {"relaxation_and_ground_state": ["The learned potential PET-MAD, first guess at the structure, which DFT may not use (6 atoms): 12 s on 4 vCPUs (AMD EPYC).", "r²SCAN+rVV10 single point, 9 runs (6 atoms): from 10 s (160 k-points, light settings) to 30 s (480 k-points) on 4 vCPUs (Intel Xeon), summing to 2.2 min.", "r²SCAN+rVV10 single point, 4 runs (12 atoms, spin-polarised, light settings): from 14 s to 21 s (both of those: 120 k-points) on 16 vCPUs (Intel Xeon), summing to 69 s.", "r²SCAN+rVV10 relaxation (6 atoms, 200 k-points, 5 steps): 9 s on 16 vCPUs (Intel Xeon).", "r²SCAN+rVV10 single point with band energies (6 atoms, 240 k-points, bands at 193 k-points): 14 s on 16 vCPUs (Intel Xeon).", "r²SCAN+rVV10 single point with density of states (6 atoms, 135 k-points, 1,080-point k-mesh for the density of states): 13 s on 16 vCPUs (Intel Xeon).", "r²SCAN+rVV10+SOC single point with density of states (6 atoms, 135 k-points, 1,080-point k-mesh for the density of states): 18 s on 16 vCPUs (AMD EPYC).", "Together these used 43 vCPU-minutes."]}}